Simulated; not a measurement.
{"property": "capture of carriers at a defect's level", "host": "monoclinic HfO₂", "formula": "HfO2", "space_group": "P2_1/c", "defect": "N on a site of O next to a vacancy of O", "symbol": "N_O–v_O", "level": "(0/-1)", "lies_on": "site 1 of O's 2 kinds (4 Hf at a mean 2.20 Å in the crystal) and site 2 of O's 2 kinds (3 Hf at a mean 2.08 Å in the crystal)", "method": "Every value is calculated by DFT, and not measured, in our plane-wave PAW DFT code. Each is under its method's name: the screened hybrid HSE06; DD-r²SCAN, which is r²SCAN with a share of 1/ε∞ = 0.22 of unscreened exact exchange; the middle-range hybrid HISS; or plain r²SCAN, whose gap is too narrow. The cell has 144 sites, on r²SCAN's lattice, with one mean-value k-point and smooth cutoffs centred on 510 eV (HSE06 and HISS) and 540 eV (DD-r²SCAN and r²SCAN). Each charge's start came from a search of many sites, shapes and spins in r²SCAN and HSE06, on an earlier build. HSE06 relaxed those starts. To find two states that a downhill path joins, one charge's structure is then given the other charge and relaxed. Each method relaxed both states at those spins, and followed each along the line through the minima, with closed shells kept unpolarised. Lower electronic states were searched for at both minima's structures, and not at the other points. The points take a looser SCF tolerance than the default, which moved a test's energy by under 0.2 meV. Where the carrier leaves its orbital on the defect, the difference of the two curves is extended as a straight line. Levels have Kumagai and Oba's correction (Phys. Rev. B 89, 195205), and count from that method's own band edges. The ions beyond the cell are added, as a second vibration that a point charge displaces, to the relaxation energies, Huang–Rhys factors, light, barriers and cross-sections. Cross-sections follow Alkauskas, Yan and Van de Walle (Phys. Rev. B 90, 075202), on each method's anharmonic curves. All take HSE06's electron–phonon coupling with the bands within 26 meV of the edge, uncorrected for the cell's charge, and a point charge's Sommerfeld factor at HSE06's harmonic mean mass. That analysis is by our own code. There is no spin–orbit coupling, dispersion term, vibrational entropy or narrowing of the gap by vibrations.", "lab_check": {"result": "This kind missed most of the marks that were set before it was compared with measurements. Only its levels passed. The figures are HSE06's, mostly for Si, Ge and GaN, and no gate oxide or silicon nitride was checked.", "levels": "Passed in HSE06 and DD-r²SCAN, and missed in the other two. 55 of 57 were found, and missed by 0.13 eV on average (10% of the gap), and by up to 0.67. DD-r²SCAN's missed by 0.13, HISS's by 0.18 and r²SCAN's by 0.28. Differences within a host missed by 0.14 eV, which is 90% of their mean size, though those over 0.2 eV had the right sign in 93% of pairs. The only three in oxides (Ga₂O₃ and ZnO) were all about 0.4 eV too shallow (34 to 71% of their depth). HSE06's gaps of GaN and AlN are 8% too narrow, and the other hybrids' 5 to 16% too wide. Oxides' gaps may be further off.", "relaxation_energies": "Missed. 20 were too large by 0.17 eV on average (53% of the measured mean), as an offset and not a factor, and the other hybrids' were larger still. In GaN about 0.07 eV of that comes from how the measured ones are defined. Changes within a host were good to 28%, and those over 0.1 eV had the right sign in 96% of pairs. Ten phonon energies were 37% too low, largely as they leave out the ions beyond the cell.", "light": "Missed. All 16 energies were too low, by 0.45 eV on average (17%; DD-r²SCAN's missed by 12% and HISS's by 11%) and by up to 1.3 in ZnO, though changes over 0.2 eV within a host all had the right sign. Ten widths in GaN were within 11% on average, but their order was unreliable.", "cross_sections": "Missed badly. 30 of 44 got a value. The 16 that release under three times their relaxation energy were off by a median factor of 10, and by up to 10⁵. The other 14 were off by a median factor of about 6,000, and by up to 10¹⁰ or more, nearly all too low, as were all 7 at attractive centres.", "barriers": "Missed. The cross-sections' own had a value for only 11, which missed by 0.02 eV on average, or as much as their size. Of the 16 classical barriers on the curves, 8 were under 0.1 eV, and the rest were 0.12 to 2.3 eV. So a high barrier or a small cross-section here doesn't show that the real capture is slow."}, "known_error": "A random sample, of 69 levels of 25 defects, was repeated in HSE06 in a cell about twice as large, at one k-point. In gaps over 2 eV the levels moved by 0.3% of the gap on average, the relaxation energies by 1.5% of their mean and the barriers by 5% of theirs. In narrower gaps those were 1.3%, 7% and 27%, the last mostly in a few cases. Cross-sections typically moved under twofold, but at worst by over 10⁵ (in Ge). By the later, fuller set of those repeats, about one in nine distances between the minima, and one in seven Huang–Rhys factors, moved by 10% or more. Searching 26 crossings in all coordinates changed their barriers by about 20% of their mean, and lowered 5 by over 0.1 eV. In a small cell, VASP's HSE06 repeated 172 sums of the two relaxation energies to 0.3% of their mean in the wider gaps, and to 0.5% in the narrower. In one more it ended in another electronic state, and was 55% higher. A barrier that rests on an extended curve is rough. Searching 61 defects again, with three times the random moves, found a lower state at 7 of their 183 stable charges (4%).", "definitions": "Q is the mass-weighted distance along the straight line from the higher charge's minimum (x = 0) to the lower's (x = 1). A charge's relaxation energy is its energy at the other's structure above its own minimum. Its phonon energy is from the cell's curvature along Q about that minimum, and its Huang–Rhys factor counts the phonons in its relaxation. A barrier on the curves is the least classical energy at which the two states meet, with the carrier at its band's edge. Tunnelling or a crossing off the line can make a real activation energy far lower, and a repulsive centre's field adds to it. Marcus's is (released − λ)²/4λ, for the mean relaxation energy λ, where the two are within twofold. A capture is inverted if it releases more than the final charge's relaxation energy. Light's energies are vertical ones, between the level and that band's edge. They're given where they lie in the gap and both charges keep the carrier on the defect, and don't show that it glows. A width is at half height, for a Gaussian. It takes one vibration along the line for all those in the cell, and so is narrower than they would give wherever soft and stiff ones both take part. A cross-section is for direct capture by many phonons alone, into one final structure, and is the coefficient over √(3kT/m), with the density-of-states mass. It leaves out capture through excited or hydrogen-like states, other vibrations, Auger capture and light, so a real one can be far larger. The carrier is taken to be in its band, though many oxides trap holes by themselves. A host's atom between the sites, with an empty site beside it, has sometimes just swung aside by about 1 Å, with its bonds whole. A small v is a vacancy.", "notes_with_values_in_HSE06_unless_they_name_another_method": ["In this host HSE06 traps a hole with no defect, about 0.11 eV from its band's edge. So a defect binds one only by as much as its level is deeper than that.", "Some of these results are doubtful; see the notes after them."], "band_gap_eV": {"HSE06": 5.72, "DD-r²SCAN": 6.58, "HISS": 6.58, "r²SCAN": 4.59}, "level_above_valence_band_eV": {"HSE06": 4.52, "DD-r²SCAN": 5.04, "HISS": 5.18, "r²SCAN": 3.77}, "distance_between_the_minima_u½Å": {"HSE06": 3.29, "DD-r²SCAN": 3.25, "HISS": 3.31, "r²SCAN": 3.19}, "longest_move_of_an_atom_Å": {"HSE06": 0.16, "DD-r²SCAN": 0.16, "HISS": 0.16, "r²SCAN": 0.15}, "part_of_each_relaxation_energy_from_ions_beyond_the_cell_eV": 0.28, "states": [{"charge": 0, "net_spin_μB": 1, "structure_in_HSE06": "One N lies on a 4-fold site of O, with 4 Hf at 2.08 to 2.20 Å and 2 O at 2.62 to 2.68 Å. A 3-fold site of O is empty, 2.34 Å from the N.", "relaxation_energy_eV": {"HSE06": 1.04, "DD-r²SCAN": 1.06, "HISS": 1.1, "r²SCAN": 0.97}, "phonon_energy_meV": {"HSE06": 24, "DD-r²SCAN": 25, "HISS": 25, "r²SCAN": 24}, "Huang_Rhys_factor": {"HSE06": 34.0, "DD-r²SCAN": 34.0, "HISS": 36.0, "r²SCAN": 32.0}}, {"charge": -1, "net_spin_μB": 0, "structure_in_HSE06": "A 3-fold site of O is empty, 2.44 Å from the N.", "relaxation_energy_eV": {"HSE06": 0.96, "DD-r²SCAN": 0.98, "HISS": 1.03, "r²SCAN": 0.88}, "phonon_energy_meV": {"HSE06": 23, "DD-r²SCAN": 24, "HISS": 24, "r²SCAN": 23}, "Huang_Rhys_factor": {"HSE06": 32.0, "DD-r²SCAN": 32.0, "HISS": 34.0, "r²SCAN": 29.0}}], "electron_capture": {"reaction": "N_O–v_O(0) + e⁻ → N_O–v_O(-1)", "centre": "neutral", "energy_released_eV": {"HSE06": 1.2, "DD-r²SCAN": 1.54, "HISS": 1.4, "r²SCAN": 0.81}, "barrier_on_the_curves_eV": {"HSE06": 0.02, "HISS": 0.04, "r²SCAN": 0.0}, "Marcus's_barrier_eV": {"HSE06": 0.01, "DD-r²SCAN": 0.07, "HISS": 0.03, "r²SCAN": 0.0}, "emitted_light_eV": {"HSE06": 0.24, "DD-r²SCAN": 0.57, "HISS": 0.37}, "absorbed_light_that_frees_the_carrier_eV": {"HSE06": 2.24, "DD-r²SCAN": 2.6, "HISS": 2.5, "r²SCAN": 1.78}, "direct_multiphonon_cross_section_at_300_K_cm²": {"HSE06": 3.6e-16, "DD-r²SCAN": 5.2e-17, "HISS": 2e-16, "r²SCAN": 5e-16}, "its_range_among_the_hybrids_in_decades": 0.8, "in_HSE06": {"coupling_eV_per_u½Å": 0.0041, "coupling_taken_at": "N_O–v_O(-1)", "Sommerfeld_factor_at_300_K": 1.0, "coefficient_at_300_K_cm³_per_s": 3.3e-09, "cross_section_cm²": {"150 K": 4.5e-16, "450 K": 3e-16}, "its_activation_energy_near_300_K_eV": -0.01}}, "hole_capture": {"reaction": "N_O–v_O(-1) + h⁺ → N_O–v_O(0)", "centre": "attractive", "energy_released_eV": {"HSE06": 4.52, "DD-r²SCAN": 5.04, "HISS": 5.18, "r²SCAN": 3.77}, "barrier_on_the_curves_eV": {"HSE06": "over 2.5", "DD-r²SCAN": "over 2.5", "HISS": "over 2.5"}, "Marcus's_barrier_eV": {"HSE06": "over 2.5", "DD-r²SCAN": "over 2.5", "HISS": "over 2.5", "r²SCAN": 2.2}, "emitted_light_eV": {"HSE06": 3.48, "DD-r²SCAN": 3.98, "HISS": 4.08, "r²SCAN": 2.8}, "its_width_at_0_K_eV": {"HSE06": 0.48, "DD-r²SCAN": 0.49, "HISS": 0.5, "r²SCAN": 0.47}, "absorbed_light_that_frees_the_carrier_eV": {"HSE06": 5.48, "DD-r²SCAN": 6.01, "HISS": 6.2}, "doubts_on_the_cross_section": "In HSE06 the capture releases over three times its relaxation energy, where one vibration gives far too little, and other routes usually take over. An attractive centre often captures much faster through its hydrogen-like states.", "direct_multiphonon_cross_section_at_300_K_cm²": {"HSE06": "under 1e-24", "DD-r²SCAN": "under 1e-24", "HISS": "under 1e-24", "r²SCAN": "under 1e-24"}, "in_HSE06": {"coupling_eV_per_u½Å": 0.0078, "coupling_taken_at": "N_O–v_O(0)", "Sommerfeld_factor_at_300_K": 15.0}}, "agreement_between_methods": {"the_level_lies": {"in the gap's upper half": "HSE06, DD-r²SCAN, HISS and r²SCAN"}, "the_lower_barrier_on_the_curves_is": {"the electron's": "HSE06, DD-r²SCAN, HISS and r²SCAN"}, "the_electron's_capture_is": {"inverted": "HSE06, DD-r²SCAN and HISS", "not inverted": "r²SCAN"}, "the_hole's_capture_is": {"inverted": "HSE06, DD-r²SCAN, HISS and r²SCAN"}, "range_of_λ_among_the_hybrids_as_percent_of_its_mean": 6}, "atoms_in_HSE06": {"orbital_that_takes_the_carrier": "By Löwdin's projections at x = 0.5 and one k-point, which can make like atoms differ, it has 30% on Hf3 (mostly d), 24% on Hf2 (mostly d) and 23% on Hf1 (mostly d), and 2% on the half of the atoms that is furthest from the defect.", "bonds_and_near_distances_that_change_most_Å_from_0_to_-1": ["Hf2–Hf3 4.086 → 3.815", "Hf1–Hf2 3.524 → 3.316", "Hf2–O10 2.153 → 2.328", "Hf1–Hf3 3.434 → 3.277", "O12–Hf3 2.197 → 2.301", "O11–Hf3 2.094 → 2.185", "Hf1–O9 2.111 → 2.178", "O5–Hf1 2.216 → 2.274", "Hf4–N1 2.182 → 2.124"], "shortest_distances_between_a_vacancy's_neighbours_Å": ["Hf–Hf 3.43 → 3.28 (3.31 in the perfect crystal)", "Hf–Hf 3.52 → 3.32 (3.41 in the perfect crystal)", "Hf–Hf 4.09 → 3.81 (3.91 in the perfect crystal)"], "columns": "atom | place at x = 0, in Å from the defect's middle | move to x = 1, in Å | moments at x = 0 and 1, in μB | Bader charges likewise", "nearest_atoms": ["N1 | 1.06 0.23 0.42 | 0.10 0.00 0.04 | 0.04 0.00 | -1.86 -1.83", "Hf1 | -0.29 -0.90 1.53 | -0.02 0.04 -0.07 | 0.20 0.00 | 2.56 2.35", "Hf2 | 0.18 1.34 -1.15 | -0.09 -0.11 0.07 | 0.20 0.00 | 2.59 2.36", "Hf3 | -2.86 -1.35 -0.70 | 0.12 0.06 0.02 | 0.30 0.00 | 2.42 2.25", "Hf4 | 1.85 1.68 1.86 | 0.00 0.00 0.01 | 0.01 0.00 | 2.73 2.72", "Hf5 | 2.26 -1.26 -0.67 | 0.01 0.00 0.00 | 0.01 0.00 | 2.75 2.74", "O1 | -2.04 -1.94 1.13 | 0.00 -0.01 0.03 | 0.03 0.00 | -1.40 -1.38", "O2 | 0.77 2.83 0.25 | -0.03 -0.02 0.01 | 0.00 0.00 | -1.40 -1.41", "O3 | -0.69 0.52 -2.91 | 0.01 0.04 -0.06 | 0.02 0.00 | -1.38 -1.38", "O4 | 1.71 0.18 -2.18 | -0.03 -0.01 0.02 | 0.00 0.00 | -1.41 -1.41", "O5 | 0.81 0.16 3.14 | 0.01 0.02 0.01 | 0.00 0.00 | -1.40 -1.41", "O6 | 0.74 -2.48 0.30 | 0.02 -0.01 -0.01 | 0.01 0.00 | -1.41 -1.41", "O7 | -1.58 -2.74 -1.44 | -0.01 -0.04 0.01 | 0.01 0.00 | -1.37 -1.37", "O8 | -1.63 2.30 -1.35 | -0.01 0.04 -0.03 | 0.02 0.00 | -1.38 -1.38", "O9 | 0.35 -2.36 2.91 | 0.00 0.00 -0.01 | 0.01 0.00 | -1.40 -1.41", "O10 | 1.20 2.82 -2.34 | 0.01 0.02 -0.01 | 0.01 0.00 | -1.40 -1.41", "O11 | -4.36 -2.43 0.27 | 0.02 0.01 0.01 | 0.01 0.00 | -1.40 -1.41", "O12 | -3.93 -2.36 -2.33 | 0.01 0.01 -0.02 | 0.01 0.00 | -1.41 -1.41"]}, "curves_in_HSE06": {"columns": "x | Q in u½Å | the cell's energy in eV above its own minimum, of N_O–v_O(0) | of N_O–v_O(-1). Brackets mark a point that the curve leaves out, as one charge's electrons are changing their state there or before it, and a dash one that wasn't obtained.", "points": ["-1.78 | -5.86 | (2.531) | –", "-1.32 | -4.34 | 1.407 | (3.022)", "-0.87 | -2.88 | 0.607 | (2.176)", "-0.43 | -1.41 | 0.144 | 1.337", "0.00 | 0.00 | 0.000 | 0.674", "0.25 | 0.82 | 0.048 | 0.384", "0.50 | 1.65 | 0.189 | 0.173", "0.75 | 2.47 | 0.424 | 0.044", "1.00 | 3.29 | 0.751 | 0.000", "1.45 | 4.77 | 1.570 | 0.145", "1.91 | 6.29 | 2.719 | 0.609", "2.36 | 7.79 | 4.182 | 1.411", "2.83 | 9.33 | 6.021 | 2.612"]}, "host_crystal": {"primitive_cell_Å": ["5.1136 0.0000 -0.0068", "0.0000 5.1816 0.0000", "-0.8647 0.0000 5.2237"], "supercell_matrix": [[-1, 2, -1], [1, 2, 1], [2, -1, -1]], "nearest_image_Å": 12.4, "means_over_directions_in_r²SCAN": {"optical_permittivity": 4.55, "static_permittivity": 17.6, "mean_longitudinal_optical_phonon_meV": 83}, "masses_of_one_band_and_valley_in_HSE06": {"electron": {"density_of_states": 1.6, "harmonic_mean": 1.3}, "hole": {"density_of_states": 3.1, "harmonic_mean": 2.7}}}, "notes_on_the_results": {"notes_with_values_in_HSE06_unless_they_name_another_method": ["This N_O–v_O(-1) lies 0.08 eV above the lowest that was found at that charge, which lies on site 1 of O's 2 kinds (4 Hf at a mean 2.20 Å in the crystal) and site 1 of O's 2 kinds (4 Hf at a mean 2.20 Å in the crystal). The level between the two charges' lowest states, which needs a change of site, is at 4.44 eV from the valence band's edge."]}, "run_times": ["HSE06 relaxation and search for lower electronic states in our DFT code, 4 runs (143 atoms): 32 to 34 s each on one H100.", "HSE06 in our DFT code: both charges' relaxations, the points of both curves, and the searches for lower electronic states (143 atoms): 226 s on one H100.", "HSE06 relaxation of the perfect supercell, and band edges in the primitive cell, in our DFT code (144 atoms): 19 s on one H200.", "HSE06 electron–phonon couplings with the band edges in our DFT code (143 atoms): 162 s on one H100.", "DD-r²SCAN in our DFT code: both charges' relaxations, the points of both curves, and the searches for lower electronic states (143 atoms): 273 s on one H100.", "DD-r²SCAN relaxation of the perfect supercell, and band edges in the primitive cell, in our DFT code (144 atoms): 17 s on one H200.", "HISS in our DFT code: both charges' relaxations, the points of both curves, and the searches for lower electronic states (143 atoms): 320 s on one H100.", "HISS relaxation of the perfect supercell, and band edges in the primitive cell, in our DFT code (144 atoms): 49 s on one H200.", "r²SCAN in our DFT code: both charges' relaxations, the points of both curves, and the searches for lower electronic states (143 atoms): 1,604 s on 32 vCPUs (AMD EPYC 9755).", "r²SCAN relaxation of the perfect supercell, and band edges in the primitive cell, in our DFT code (144 atoms): 20 s on 32 vCPUs (AMD EPYC)."]}